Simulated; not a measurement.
{"formula": "NaS2", "space_group": "I-42d", "property": "Bader charges", "method": {"name": "r²SCAN, with Bader's analysis of the density", "program": "our DFT code", "known_error": "In our tests on over 100 crystals, our DFT code's and VASP's mean charges of an element differed by 0.01 e in the median, and by about 0.3 e at most, in perchlorates, where our DFT code's match a calculation with all the electrons."}, "notes": ["Sites are numbered by element in the order of the structure's list, and are given only where an element's atoms differ by 0.05 e or more.", "A Bader charge is not an oxidation state: in a salt it's usually smaller, and in an alloy it also counts how the atoms share the space.", "Our own script averages the atoms' charges, and gives any maximum of the density on a bond between two like atoms of a non-metal or metalloid to those atoms.", "The remaining notes are on the crystal's structure and ground state.", "The gap in r²SCAN is typically 20 to 30% too narrow, by our tests."], "structure": {"cell": {"a": 9.622, "c": 11.714}, "sites": [["Na", "8c", 0, 0, 0.1747], ["Na", "8d", 0.2708, 0.25, 0.125], ["S", "16e", 0.0325, 0.2531, 0.2968], ["S", "16e", 0.1171, 0.6468, 0.6483]], "relaxed_in": "r²SCAN", "starting_structure": "a measured one from the Crystallography Open Database"}, "values": {"mean_charges_e": {"Na": 0.87, "S": -0.43}, "charges_of_unlike_sites_e": {"S1": -0.7, "S2": -0.17}, "mean_basin_volumes_Å3": {"Na": 9.9, "S": 28.9}}, "ground_state": {"method": "r²SCAN", "program": "our DFT code", "energy_above_hull_meV_per_atom": 0, "magnetic_order": "none"}, "run_times": {"this_property": ["Our DFT code, r²SCAN single point with Bader charges (24 atoms, 72 k-points): 31 s on 4 vCPUs (AMD EPYC)."]}}